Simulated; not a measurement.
{"reaction": "[Fe(H₂O)₆]³⁺ + CHN₄⁻ ⇌ [Fe(CH₂N₄)(OH)(H₂O)₄]²⁺ + H₂O", "what": "Binding of CHN₄⁻, to give Fe(III) with 1 × tetrazolate, at a net charge of +2", "ligand": {"name": "tetrazolate", "as_a_neutral_molecule": "CH₂N₄", "SMILES_without_its_movable_protons,_and_with_its_donors_numbered": "c1[n-:1][n:2][n:3][n:4]1"}, "about": "An equilibrium in water at 25 °C and infinite dilution, of the sort that decides what wet etches, cleans and polishes dissolve and keep in solution. A complex here has one central atom, and is given in its lowest form found, with whatever number of bound waters that has. Ions and ligands are crossed to fill series, so many of these species would really precipitate, polymerise or react further, or form too slowly to be seen, and none of that is considered.", "series": ["Binding of CHN₄⁻, to give M(III) with 1 × tetrazolate, at a net charge of +2", "Binding of L, with a charge of −1, to give Fe(III) with 1 × L, at a net charge of +2", "Binding of CHN₄⁻, to give Fe(III) with n × tetrazolate, at a net charge of +3 − n"], "method": {"solvent": "There are two models of the water, both inside a continuum. The fuller one gives each solute 12 explicit outer waters, beyond any that are bound to its centre. The other has no outer waters. The continuum has no hydrogen bonds, and hydrates small or highly charged ions too weakly, so without outer waters a reaction that neutralises charge is often too favourable by many powers of ten.", "structures": "The learned potential OrbMol-v2, with a cheap continuum and corrections from DFT, searched the number of bound waters, the donors, the protons' places, the shape and the conformation. The lowest forms were then relaxed in B3LYP-D4 by PySCF, in C-PCM water with SMD's radii, with def2-SVP on H to F, def2-TZVP on heavier atoms (less the main groups' f functions), and diffuse functions on N, chalcogens and halogens. They were ranked by their free energy in ωB97M-V, the main method, less 8 kJ/mol for each bound water, which is our estimate of its gain from outer waters. The lowest was given outer waters, as were any close second and any likely form with one or two more bound waters, which may last only among outer ones. The lowest of those was then taken, by that method and the potential's vibrations, or by DFT's own where those were in doubt. It's used in every method. The model with no outer waters uses the form from which that cluster was begun, which needn't be its own lowest. Except under its clusters, a species is described below as it is with no outer waters.", "outer_waters": "The learned potential searched about 250 arrangements of the outer waters on that form, and B3LYP-D4 relaxed the whole of the likeliest cluster in which the solute keeps its protons and ligands. Its vibrations are from one-sided differences of DFT's forces, less the potential's estimate of their anharmonic error. A solute X has the chemical potential of X(H₂O)₁₂, less that of (H₂O)₁₂ at a twelfth of the liquid's concentration. One minimum so stands for the liquid's many arrangements. Bound waters may come off as it relaxes, which leaves more than 12 outer ones, and those further ones are subtracted at water's own chemical potential. The solute's conformation isn't searched again among the waters, so it may keep an inner hydrogen bond that they would really open. A free ligand, or an ion with only water's ligands, usually has the mean of two or three independent searches. Any CCSD(T) value with outer waters is ωB97M-V's, plus what CCSD(T) changes in the reaction without them, in which each proton is for this counted as H₃O⁺ less H₂O. There is none if a species has another form among the waters.", "free_energies": "All methods share the terms for nuclear motion: a rigid rotor with B3LYP-D4's unscaled harmonic vibrations, from differences of its forces, with Grimme's free-rotor entropy for modes under about 100 cm⁻¹. Small imaginary wavenumbers, which waters' nearly free turns often give, count as real. The terms include the spin's multiplicity and the symmetry number, which for a complex and its clusters is that of its donors on the nearest ideal polyhedron, halved if it's chiral and its ligand isn't. A linear complex has the whole molecule's, if that is larger. Other forms, conformers and orbital degeneracy aren't counted. Solutes are at 1 mol/L, and water is the pure liquid.", "stand_ins": "So it searched again, with a closed-shell element standing in for the centre, for the forms of [Fe(CH₂N₄)(OH)(H₂O)₄]²⁺. DFT relaxed both results with the real element, and the second was taken if it was clearly lower or a new form.", "energies": "Final energies are single points by PySCF, in the def2-TZVPD basis with density fitting, in SMD's continuum of water at 25 °C, with SMD18's radii for Br and I and at least 2 Å for each metal. Elements past Kr have def2's scalar-relativistic core potentials, and there is no other relativity, no spin–orbit coupling and no counterpoise correction. The second continuum is C-PCM, with 1.2 times the van der Waals radii (1.32 Å for H, and at least 2.4 Å for metals) and no surface tensions. The values in a vacuum are on the same structures. There most ions with two or more negative charges don't bind their last electrons, which only the basis holds in. Open shells are unrestricted. Several fillings of the centre's open shell were tried where its levels lie close.", "water": "With outer waters, a water molecule's chemical potential is the step from (H₂O)₁₂ to (H₂O)₁₃, by the means of about 16 searches of each. Without them, it's that of one molecule in the continuum, at 55.34 mol/L.", "properties": "Charges, spins and Wiberg's bond orders are of ωB97M-V's orbitals in SMD, in intrinsic atomic orbitals that are built on the free atoms' Hartree–Fock orbitals. The frontier levels are that calculation's too, where the lowest empty one is often a diffuse state, and the dipole is about the centre of mass.", "tests": "Of 464 species that were searched again with twice the starts, 13 came out over 14 kJ/mol lower with outer waters, which is 2.5 powers of ten in a constant, and 13 as much higher. The largest fall was 25 kJ/mol. Of 925 searches of outer waters on ions that had several, 1 ended over 25 kJ/mol above their middle one, or the lower of two. Such a stray is left out, but wouldn't be noticed in a complex with a ligand, which nearly always has only one. In 189 reactions with no outer waters, ωB97M-V/def2-QZVPPD was 2.9 kJ/mol from the main method on average (4.2% of their free energies' mean size). In 189 reactions with no outer waters, ωB97M-V by Psi4 was 0.9 kJ/mol from the main method on average (1.3% of their free energies' mean size).", "runs": "The runs below include those on rival forms, whose warnings needn't apply to the forms that are used."}, "results": [{"model": "with 12 outer waters", "equation": "[Fe(H₂O)₆]³⁺ + CHN₄⁻ ⇌ [Fe(CH₂N₄)(OH)(H₂O)₄]²⁺ + H₂O", "known_error": "Against 553 binding constants that were measured, or follow from measured constants, ωB97M-V's values with 12 outer waters were 2.5 powers of ten off on average (50% of their mean size), with a mean error of +1.8. The other methods' average misses were: PBE0-D3(BJ) 3.3, r²SCAN-D4 2.9, CCSD(T) 2.5 (on 131). Between like-charged cases that differ only in the ion or the ligand, the 2741 changes were off by 67% of their measured mean size, and 92% of the 1754 of a power of ten or more had the right sign. Within one oxidation state, the 2708 changes were off by 67% of their measured mean size, and 92% of the 1736 of a power of ten or more had the right sign. The check of ωB97M-V, whose marks were 2 powers of ten, 50% and 85%, was missed. For the 270 with a ligand that we class, like this one, as binding by one donor, the mean error was +0.3, with a standard deviation of 1.9. For the 51 with this case's charges, the mean error was +0.3, with a standard deviation of 2.1. For the 19 with this ion, the mean error was +2.4, with a standard deviation of 4.2. Too few have this ligand to give an error for those.", "scatter": "Independent searches of one solute's outer waters scatter by about 6 kJ/mol, which here is a standard deviation of about 1.3 in the value.", "log₁₀ K of binding": {"ωB97M-V": 3.2, "PBE0-D3(BJ)": 2.3, "r²SCAN-D4": 2.9}, "agreement": "The 3 methods agree in sign, and span 0.9, or 28% of ωB97M-V's value. They share the structures and the model of the water, whose errors aren't in that spread."}, {"model": "with no outer waters", "equation": "[Fe(H₂O)₆]³⁺ + CHN₄⁻ ⇌ [Fe(CH₂N₄)(OH)(H₂O)₄]²⁺ + H₂O", "known_error": "Against 553 binding constants that were measured, or follow from measured constants, ωB97M-V's values with no outer waters were 9.3 powers of ten off on average (185% of their mean size), with a mean error of +9.3. The other methods' average misses were: PBE0-D3(BJ) 10.0, r²SCAN-D4 10.1, LC-ωPBE-D3(BJ) 10.4, CCSD(T) 9.1 (on 188). Between like-charged cases that differ only in the ion or the ligand, the 2741 changes were off by 121% of their measured mean size, and 93% of the 1754 of a power of ten or more had the right sign. Within one oxidation state, the 2708 changes were off by 120% of their measured mean size, and 93% of the 1736 of a power of ten or more had the right sign. The check of ωB97M-V, whose marks were 2 powers of ten, 50% and 85%, was missed. For the 270 with a ligand that we class, like this one, as binding by one donor, the mean error was +6.9, with a standard deviation of 5.1. For the 51 with this case's charges, the mean error was +10.5, with a standard deviation of 5.4. For the 19 with this ion, the mean error was +18.2, with a standard deviation of 9.7. Too few have this ligand to give an error for those.", "log₁₀ K of binding": {"ωB97M-V": 13.3, "PBE0-D3(BJ)": 14.5, "r²SCAN-D4": 14.9, "LC-ωPBE-D3(BJ)": 15.7}, "agreement": "The 4 methods agree in sign, and span 2.4, or 18% of ωB97M-V's value. They share the structures and the model of the water, whose errors aren't in that spread.", "in_another_continuum": {"ωB97M-V in C-PCM": 21.8}}], "free_energy's_parts_kJ_per_mol": {"ωB97M-V energy in a vacuum": -1397.3, "ωB97M-V SMD solvation": 1306.9, "B3LYP-D4 nuclear motion, with spin and symmetry": 14.2, "total with no outer waters": -76.2, "ωB97M-V change to the model with outer waters": 58.1, "total with 12 outer waters": -18.0}, "species": [{"species": "[Fe(H₂O)₆]³⁺", "spin": "sextet", "spins_tried": ["sextet"], "ωB97M-V_⟨S²⟩": 8.754, "coordination_number": 6, "shape": "octahedral", "bonds_to_the_centre": [{"donor": "H₂O", "B3LYP-D4_lengths_Å": [2.031, 2.032, 2.033, 2.034, 2.035, 2.036], "ωB97M-V_bond_orders": [0.27, 0.26, 0.27, 0.27, 0.27, 0.27]}], "ωB97M-V_charges_e": {"Fe": 2.03, "H₂O, on average": 0.16}, "ωB97M-V_spin_on_the_centre": 4.42, "most_positive_proton": {"on": "O", "ωB97M-V_charge_e": 0.46, "B3LYP-D4_bond_length_Å": 0.974}, "ωB97M-V_levels_eV": {"highest filled": -12.939, "lowest empty": -2.692}, "ωB97M-V_dipole_D": 3.85, "ωB97M-V_SMD_solvation_energy_kJ_per_mol": -1959.8, "B3LYP-D4_zero_point_energy_kJ_per_mol": 389.2, "symmetry_number": 24, "searched": {"relaxations by the learned potential": 264, "constitutions ranked by DFT": 7, "forms that DFT began to relax": 4}, "its_clusters_with_outer_waters": [{"hydrogen_bonds_given_to_the_outer_waters": 12, "hydrogen_bonds_taken_from_them": 2, "ωB97M-V_charge_on_them_e": 1.03, "B3LYP-D4_bonds_to_the_centre_Å": {"H₂O": [2.023, 2.024, 2.038, 2.044, 2.055, 2.057]}, "ωB97M-V_chemical_potential_less_that_with_no_outer_waters_kJ_per_mol": -102.1}, {"hydrogen_bonds_given_to_the_outer_waters": 12, "hydrogen_bonds_taken_from_them": 1, "ωB97M-V_charge_on_them_e": 1.04, "B3LYP-D4_bonds_to_the_centre_Å": {"H₂O": [2.01, 2.022, 2.025, 2.03, 2.066, 2.083]}, "ωB97M-V_chemical_potential_less_that_with_no_outer_waters_kJ_per_mol": -101.3}, {"hydrogen_bonds_given_to_the_outer_waters": 12, "hydrogen_bonds_taken_from_them": 1, "ωB97M-V_charge_on_them_e": 1.06, "B3LYP-D4_bonds_to_the_centre_Å": {"H₂O": [2.021, 2.022, 2.025, 2.046, 2.066, 2.074]}, "ωB97M-V_chemical_potential_less_that_with_no_outer_waters_kJ_per_mol": -102.6}]}, {"species": "CHN₄⁻", "spin": "singlet", "ωB97M-V_most_negative_donor's_charge_e": -0.4, "ωB97M-V_levels_eV": {"highest filled": -9.619, "lowest empty": 1.725}, "ωB97M-V_dipole_D": 3.41, "ωB97M-V_SMD_solvation_energy_kJ_per_mol": -262.4, "B3LYP-D4_zero_point_energy_kJ_per_mol": 88.4, "symmetry_number": 2, "searched": {"relaxations by the learned potential": 176, "constitutions ranked by DFT": 1, "forms that DFT began to relax": 1}, "its_clusters_with_outer_waters": [{"hydrogen_bonds_given_to_the_outer_waters": 0, "hydrogen_bonds_taken_from_them": 5, "ωB97M-V_charge_on_them_e": -0.38, "ωB97M-V_chemical_potential_less_that_with_no_outer_waters_kJ_per_mol": 1.8}, {"hydrogen_bonds_given_to_the_outer_waters": 0, "hydrogen_bonds_taken_from_them": 4, "ωB97M-V_charge_on_them_e": -0.37, "ωB97M-V_chemical_potential_less_that_with_no_outer_waters_kJ_per_mol": 0.1}, {"hydrogen_bonds_given_to_the_outer_waters": 0, "hydrogen_bonds_taken_from_them": 5, "ωB97M-V_charge_on_them_e": -0.38, "ωB97M-V_chemical_potential_less_that_with_no_outer_waters_kJ_per_mol": 2.8}]}, {"species": "[Fe(CH₂N₄)(OH)(H₂O)₄]²⁺", "spin": "sextet", "spins_tried": ["sextet"], "ωB97M-V_⟨S²⟩": 8.757, "coordination_number": 6, "shape": "octahedral", "opposite_each_other": ["H₂O and H₂O", "H₂O and OH", "H₂O and ring N (like atom 1) of CH₂N₄"], "bonds_to_the_centre": [{"donor": "ring N (like atom 1) of CH₂N₄", "B3LYP-D4_lengths_Å": [2.141], "ωB97M-V_bond_orders": [0.24]}, {"donor": "OH", "B3LYP-D4_lengths_Å": [1.825], "ωB97M-V_bond_orders": [0.72]}, {"donor": "H₂O", "B3LYP-D4_lengths_Å": [2.091, 2.094, 2.109, 2.155], "ωB97M-V_bond_orders": [0.22, 0.22, 0.21, 0.16]}], "ωB97M-V_charges_e": {"Fe": 1.9, "CH₂N₄": 0.18, "OH": -0.54, "H₂O, on average": 0.12}, "ωB97M-V_spin_on_the_centre": 4.3, "the_ligands'_movable_protons_are_on": {"ring N (like atom 1)": 1}, "most_positive_proton": {"on": "O", "ωB97M-V_charge_e": 0.449, "B3LYP-D4_bond_length_Å": 0.972}, "ωB97M-V_levels_eV": {"highest filled": -11.263, "lowest empty": -1.604}, "ωB97M-V_dipole_D": 8.58, "ωB97M-V_SMD_solvation_energy_kJ_per_mol": -884.5, "B3LYP-D4_zero_point_energy_kJ_per_mol": 422.3, "symmetry_number": 1, "searched": {"relaxations by the learned potential": 660, "constitutions ranked by DFT": 91, "forms that DFT began to relax": 21}, "other_forms": [{"form": "[Fe(CH₂N₄)(OH)(H₂O)₄]²⁺", "spin": "sextet", "shape": "octahedral", "donors": {"ring N (like atom 2) of CH₂N₄": 1, "H₂O": 4, "OH": 1}, "the_ligands'_movable_protons_are_on": {"ring N (like atom 1)": 1}, "free_energy_above_it_with_no_outer_waters_kJ_per_mol": {"ωB97M-V": 4.4, "PBE0-D3(BJ)": 3.6, "r²SCAN-D4": 2.9, "LC-ωPBE-D3(BJ)": 4.1}}], "B3LYP-D4_harmonic_wavenumbers_cm⁻¹": "44i 44 57 76 86 116 133 136 150 168 177 180 182 194 206 215 217 258 290 318 341 357 398 406 457 474 519 608 630 648 652 665 686 721 734 926 1017 1047 1103 1133 1142 1298 1379 1505 1534 1569 1574 1576 1579 3301 3548 3643 3730 3731 3733 3780 3790 3806 3810 3812", "B3LYP-D4_atoms_Å": "Fe 0.000 0.000 0.000; C 1.621 -2.662 0.531; N 0.655 -1.832 0.893; N 0.076 -2.344 2.000; N 0.647 -3.444 2.324; N 1.612 -3.657 1.420; H 2.295 -2.564 -0.317; O 1.289 -0.029 -1.291; O -1.487 -0.066 1.558; O -1.455 -1.028 -1.095; O 1.128 1.125 1.358; O -0.962 1.780 -0.596; H -0.744 2.578 -0.083; H 1.828 1.685 0.983; H -1.396 -0.973 -2.064; H 1.323 0.623 -2.009; H -1.595 0.741 2.088; H 2.214 -4.484 1.469; H -2.387 -0.882 -0.861; H -1.331 -0.795 2.191; H 0.661 1.663 2.020; H -1.933 1.744 -0.641", "forms_compared_with_outer_waters": {"about": "Each is from its own search, and as DFT left it. Their free energies are by ωB97M-V and the learned potential's vibrations, and are unsure by about 10 kJ/mol. ", "forms": [{"form": "[Fe(CH₂N₄)(OH)(H₂O)₄]²⁺", "spin": "sextet", "shape": "octahedral", "donors": {"ring N (like atom 1) of CH₂N₄": 1, "OH": 1, "H₂O": 4}, "the_ligands'_movable_protons_are_on": {"ring N (like atom 1)": 1}, "free_energy_kJ_per_mol": 0}, {"form": "[Fe(CH₂N₄)(OH)(H₂O)₄]²⁺", "spin": "sextet", "shape": "octahedral", "donors": {"ring N (like atom 2) of CH₂N₄": 1, "H₂O": 4, "OH": 1}, "the_ligands'_movable_protons_are_on": {"ring N (like atom 1)": 1}, "free_energy_kJ_per_mol": 12}]}, "its_clusters_with_outer_waters": [{"hydrogen_bonds_given_to_the_outer_waters": 10, "hydrogen_bonds_taken_from_them": 3, "ωB97M-V_charge_on_them_e": 0.61, "B3LYP-D4_bonds_to_the_centre_Å": {"ring N (like atom 1) of CH₂N₄": [2.18], "OH": [1.869], "H₂O": [2.038, 2.083, 2.111, 2.116]}, "ωB97M-V_chemical_potential_less_that_with_no_outer_waters_kJ_per_mol": -51.3}], "the_first_cluster's_B3LYP-D4_atoms_Å": "Fe 0.000 0.000 0.000; C 1.871 -2.442 0.700; N 0.629 -1.983 0.652; N -0.177 -2.997 1.019; N 0.523 -4.041 1.288; N 1.803 -3.715 1.093; H 2.780 -1.894 0.465; O 1.345 0.085 -1.295; O -1.498 0.015 1.495; O -1.389 -0.889 -1.197; O 1.205 0.753 1.522; O -0.780 1.899 -0.494; H -0.442 2.644 0.076; H 1.845 1.482 1.272; H -1.333 -0.714 -2.182; H 1.110 0.623 -2.077; H -1.407 0.651 2.235; H 2.582 -4.421 1.247; H -2.353 -0.866 -0.936; H -2.041 -0.764 1.766; H 0.674 1.130 2.263; H -1.782 1.920 -0.450; O -3.917 -0.846 -0.380; H -3.779 -1.420 0.403; H -4.572 -1.300 -0.964; O 0.267 3.793 1.089; H 0.147 4.730 0.876; H 1.228 3.597 0.973; O -0.612 2.071 3.074; H -0.554 2.340 4.003; H -0.406 2.866 2.532; O 4.656 3.337 2.819; H 4.566 4.238 3.168; H 4.571 2.766 3.600; O 3.845 1.079 -0.983; H 2.959 0.649 -1.112; H 4.115 1.373 -1.866; O 0.109 1.945 -3.111; H -0.274 2.175 -2.235; H 0.307 2.780 -3.560; O 2.803 2.776 0.865; H 3.471 2.972 1.565; H 3.283 2.314 0.134; O -3.439 1.867 -0.496; H -3.833 2.329 0.259; H -3.697 0.921 -0.386; O 3.802 -5.483 1.479; H 3.770 -6.240 0.872; H 3.799 -5.876 2.368; O -2.840 -2.308 1.737; H -2.000 -2.756 1.481; H -3.123 -2.712 2.571; O -5.698 -2.011 -2.104; H -5.551 -2.960 -2.242; H -6.621 -1.948 -1.810; O -1.171 -0.354 -3.786; H -0.760 0.541 -3.709; H -2.032 -0.208 -4.207"}], "run_times": ["a search by a learned potential (OrbMol-v2, with a cheap continuum), with single points by B3LYP-D4 in C-PCM water in PySCF, 3 runs (3 to 22 atoms): 18 to 140 s each on 8 vCPUs (AMD EPYC, Intel Xeon).", "relaxation of the likeliest forms by B3LYP-D4 in C-PCM water, in PySCF, 4 runs (22 atoms): 251 to 1,462 s each on 8 vCPUs (AMD EPYC).", "a search by a learned potential (OrbMol-v2, with a cheap continuum), with single points and forces by B3LYP-D4 in C-PCM water in PySCF (22 atoms): 166 s on 8 vCPUs (AMD EPYC).", "relaxation of the likeliest forms by B3LYP-D4 in C-PCM water, in PySCF, 2 runs (3 to 6 atoms): 17 to 32 s each on 4 vCPUs (AMD EPYC, Intel Xeon).", "vibrations by B3LYP-D4 in C-PCM water, in PySCF, 2 runs (3 to 6 atoms): 5 to 28 s each on 4 vCPUs (AMD EPYC).", "def2-TZVPD single points in PySCF, in four functionals in SMD water, and in ωB97M-V also in C-PCM and a vacuum, 11 runs (3 to 25 atoms): 11 to 1,725 s each on 4 vCPUs (AMD EPYC, Intel Xeon).", "vibrations by B3LYP-D4 in C-PCM water, in PySCF, 3 runs (19 to 22 atoms): 302 to 636 s each on 16 vCPUs (AMD EPYC).", "a search of outer waters by a learned potential (OrbMol-v2, with a cheap continuum), 8 runs (42 to 58 atoms): 485 to 1,417 s each on 32 vCPUs (AMD EPYC, Intel Xeon).", "relaxation with outer waters by B3LYP-D4 in C-PCM water, in PySCF, 6 runs (42 to 55 atoms): 476 to 1,444 s each on 16 vCPUs (AMD EPYC, Intel Xeon).", "vibrations with outer waters by B3LYP-D4 in C-PCM water, in PySCF, 16 runs (42 to 58 atoms): 1,295 to 3,129 s each on 32 vCPUs (AMD EPYC, Intel Xeon).", "def2-TZVPD single points in PySCF, in three functionals in SMD water, 6 runs (42 to 55 atoms): 478 to 1,897 s each on 16 vCPUs (AMD EPYC, Intel Xeon).", "a search by a learned potential (OrbMol-v2, with a cheap continuum), with single points and forces by B3LYP-D4 in C-PCM water in PySCF, 2 runs (25 atoms): 1,550 to 1,854 s each on 16 vCPUs (AMD EPYC).", "relaxation of the likeliest forms by B3LYP-D4 in C-PCM water, in PySCF (25 atoms): 393 s on 16 vCPUs (Intel Xeon).", "a search by a learned potential (OrbMol-v2, with a cheap continuum and a closed-shell stand-in for the centre), with single points and forces by B3LYP-D4 in C-PCM water in PySCF (22 atoms): 1,050 s on 16 vCPUs (AMD EPYC).", "relaxation with outer waters by B3LYP-D4 in C-PCM water, in PySCF, 2 runs (58 atoms): 1,122 to 1,180 s each on 32 vCPUs (AMD EPYC).", "def2-TZVPD single points in PySCF, in three functionals in SMD water, 2 runs (58 atoms): 1,422 to 1,590 s each on 32 vCPUs (AMD EPYC, Intel Xeon)."]}